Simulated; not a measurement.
{"formula": "CaTiSiO5", "space_group": "C2/c", "property": "relaxed structure and ground state", "method": {"name": "B3LYP", "program": "dft", "in_general": "The crystal is relaxed with density functional theory in a plane-wave PAW code, using B3LYP, a hybrid functional that was fitted to molecules, with a fifth of exact exchange, with spin. DFT starts from a learned potential's guess (PET-MAD or PET-OMat) where that lies near the starting structure, and from the starting structure too where the guess goes far. A few collinear magnetic orders are tried wherever a moment survives, and the relaxation keeps the starting symmetry unless such an order lowers it. All this is at 0 K, for perfectly ordered crystals, without zero-point energy, spin–orbit coupling, a Hubbard U or long-range dispersion forces. Here r²SCAN relaxes each crystal first and searches its magnetic orders. B3LYP then relaxes it again on a coarser k-mesh, and its energy is corrected to the usual mesh by the change that r²SCAN shows between the two. In HSE06, where we tested it, that leaves an error of about 2 meV per atom in an insulator, and up to 20 in a metal. Where both functionals give a crystal no moments and a gap of over 0.15 eV, and r²SCAN shows that the coarser mesh displaces its structure, that is corrected in the same way."}, "structure": {"cell": {"a": 6.665, "b": 8.736, "c": 7.104, "beta": 114.26}, "sites": [["Ca", "4e", 0, 0.327, 0.25], ["Ti", "4a", 0, 0, 0], ["Si", "4e", 0, 0.6795, 0.25], ["O", "4e", 0, 0.0676, 0.25], ["O", "8f", 0.0956, 0.214, 0.6147], ["O", "8f", 0.187, 0.4372, 0.9042]], "relaxed_in": "B3LYP", "starting_structure": "a calculated one from the Materials Project", "before_relaxation": {"space_group": "C2/c", "cell": {"a": 6.637, "b": 8.791, "c": 7.118, "beta": 113.81}, "sites": [["Ca", "4e", 0, 0.3293, 0.25], ["Ti", "4a", 0, 0, 0], ["Si", "4e", 0, 0.6809, 0.25], ["O", "4e", 0, 0.0692, 0.25], ["O", "8f", 0.1004, 0.2129, 0.6161], ["O", "8f", 0.1856, 0.4358, 0.9088]]}}, "values": {"volume_Å3_per_atom": 11.78, "density_g_per_cm3": 3.45, "band_gap_eV": 4.88, "least_direct_gap_eV": 4.99, "magnetic_order": "none"}, "measured": ["Measured at 298 K, in space group P2_1/c: a = 6.562 Å, b = 8.714 Å, c = 7.068 Å and β = 113.82° (Taylor and Brown, American Mineralogist 61, 435, 1976; COD 9000509). The relaxed volume is 2.0% larger. The relaxed crystal is more symmetric than the measured one: its cell's shape differs by strains of up to 0.9%, and its atoms are displaced by up to 0.10 Å. The measured crystal has twice as many atoms in its primitive cell."], "notes_on_the_results": {"notes": ["Relaxed CaTiSiO₅: space group C2/c, 16 atoms in the primitive cell, 11.78 Å³ per atom, 3.45 g/cm³", "Neighbours: Ca has 7 O at 2.27 to 2.60 Å. Ti has 6 O (2 at 1.87, 2 at 1.99 and 2 at 2.03 Å) [TiO₆ octahedron]. Si has 4 O (2 at 1.63 and 2 at 1.64 Å) [SiO₄ tetrahedron, angles 103 to 112°]. O1 has 2 Ti at 1.87 Å (143° apart) and 1 Ca at 2.27 Å. O2 has 1 Si at 1.64 Å, 1 Ti at 2.03 Å (Si–O–Ti 128°) and 2 Ca at 2.49 and 2.60 Å. O3 has 1 Si at 1.63 Å, 1 Ti at 1.99 Å (Si–O–Ti 144°) and 1 Ca at 2.42 Å. The shortest Ca–Si distance is 3.08 Å, Ti–Si 3.32 Å, Ca–Ti 3.36 Å, Ti–Ti 3.55 Å, Si–Si 3.94 Å and Ca–Ca 3.98 Å.", "Formation energy: −3.331 eV per atom, from fcc Ca (space group Fm-3m), hcp Ti (space group P6_3/mmc), Si (space group Fd-3m) and O₂ molecules.", "Magnetism: no moments.", "r²SCAN had relaxed the crystal to 11.51 Å³ per atom.", "Band gap (B3LYP): 4.88 eV, indirect, from a point near k = (0.4, 0, −0.2) to Γ. The least direct gap is 4.99 eV, at a point near k = (0.28, 0, −0.03). On this structure r²SCAN's gap is 3.41 eV, and its least direct gap is 3.51 eV. Here k is in the reciprocal axes of the conventional cell."]}, "run_times": {"this_calculation": ["The learned potential PET-MAD, first guess at the structure, which DFT may not use (16 atoms): 13 s on 4 vCPUs (AMD EPYC).", "r²SCAN single point, 2 runs (16 atoms): 19 s (3×3×3 k-mesh) and 40 s (48 k-points, spin-polarised) on 4 vCPUs (Intel Xeon).", "r²SCAN single point, 2 runs (16 atoms, 245 k-points): 5 to 6 s each on 16 vCPUs (AMD EPYC).", "r²SCAN relaxation (16 atoms, 48 k-points, 5 steps): 7 s on 16 vCPUs (AMD EPYC).", "B3LYP relaxation (16 atoms, 3×3×3 k-mesh, 5 steps): 20 s on 16 vCPUs (AMD EPYC).", "r²SCAN single point with band energies (16 atoms, 48 k-points, bands at 109 k-points): 7 s on 16 vCPUs (AMD EPYC).", "r²SCAN single point with band energies, 2 runs (16 atoms, 48 k-points): 25 s (bands at 25 k-points) and 26 s (bands at 10 k-points) on 4 vCPUs (Intel Xeon).", "B3LYP single point with band energies (16 atoms, 30 k-points, bands at 5 k-points): 12 s on 16 vCPUs (AMD EPYC).", "Together these used 23 vCPU-minutes."]}}